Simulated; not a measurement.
{"formula": "NiAl2S4", "space_group": "R-3m", "property": "magnetic ground state among collinear orders", "method": {"name": "r²SCAN+rVV10", "program": "dft", "known_error": "On insulators without a U in our tests, it told rightly whether a magnet has a net moment or is an antiferromagnet in 124 of 135, missed measured ordered moments by 0.4 μB on average, and gave an order to 9 of 22 that really have none. Its competing phases and elements may have used any of our builds. Put on one zero, their energies agreed within 0.13 meV per atom in nine of ten, but about one magnetic run in fifty ended in another state."}, "notes": ["The moments are spins alone, and a site's is that within a sphere whose radius is about 0.4 of its atom's shortest bond.", "A label such as S2 counts that element's sites, in the structure's order.", "Without a U, the gap in r²SCAN+rVV10 of a compound with moments on an open d shell can be several times too narrow."], "caution": "Some of these results are doubtful; see the notes after them.", "values": {"magnetic_order": "antiferromagnetic", "kind_of_order_is_decided_in_this_method": true, "net_moment_μB_per_formula_unit": 0.0, "site_moments_μB": {"Ni": [1.42, -1.42], "S2": [0.13, -0.13, 0.05, -0.05]}, "list_of_orders": [{"order": "the ground state's order (spins opposed in 1/3 of the Ni–Ni pairs at 3.60 Å, 2/3 at 6.24 Å and 1/6 at 12.21 Å)", "energy_meV_per_magnetic_atom": -11.4}, {"order": "spins opposed in 2/3 of the Ni–Ni pairs at 3.60 Å, 1/3 at 6.24 Å and 1/3 at 12.21 Å", "energy_meV_per_magnetic_atom": -1.2}, {"order": "spins opposed in none of the Ni–Ni pairs at 3.60 Å, none at 6.24 Å and all at 12.21 Å", "energy_meV_per_magnetic_atom": -0.1}, {"order": "parallel spins", "energy_meV_per_magnetic_atom": 0}]}, "structure": {"cell": {"a": 3.598, "c": 36.116}, "sites": [["Ni", "3a", 0, 0, 0], ["Al", "6c", 0, 0, 0.2394], ["S", "6c", 0, 0, 0.1215], ["S", "6c", 0, 0, 0.2996]], "relaxed_in": "r²SCAN+rVV10", "starting_structure": "a calculated one from the Alexandria database"}, "ground_state": {"method": "r²SCAN+rVV10", "program": "dft", "energy_above_hull_meV_per_atom": 14}, "notes_on_the_results": {"notes": ["By their coarse meshes of k-points, the list's energies can be several meV off.", "Spins are opposed in 1/3 of the Ni–Ni pairs at 3.60 Å. The spins form (101) layers 3.1 Å apart, two up and two down.", "This is the lowest state found from seven collinear starts. The list's distances and energies, per Ni, are from rougher runs with fewer k-points, on the structure relaxed from parallel spins. With the two compared states relaxed and with the full k-points, this state lies 12.5 meV per Ni below parallel spins. The list leaves out further states, from +20 up.", "By our own fit to the orders' energies, the couplings compete. So a non-collinear order, which this search leaves out, is likely to be lower.", "In its magnetic order, a distortion shifts atoms by up to 0.01 Å, which is averaged out in the structure that is given. Before that averaging, Ni has 6 S (1 at 2.39, 4 at 2.41 and 1 at 2.42 Å)."]}}